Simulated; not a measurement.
{"formula": "Rb5PdO2I", "space_group": "P4/mmm", "property": "refractive index and optical absorption", "method": {"name": "r²SCAN+rVV10 by independent particles, moved to HSE06's gap, without excitons, local fields, phonons or spin–orbit coupling", "program": "dft", "known_error": "In our tests on 54 crystals with direct gaps over 1.2 eV, it missed the refractive index measured below the gap by 3% on average, while Abbe numbers were about a quarter too high, and absorption near the edge was often only half the measured."}, "notes": ["The onsets share the error of HSE06's gap. We have no test on such crystals, and in our tests on nine compounds of Pd, Pt or Ir without moments, none an oxide, fluoride or chloride, HSE06 missed the measured gap by 0.3 eV on average, either way."], "caution": "Some of these results are doubtful; see the notes after them.", "structure": {"cell": {"a": 5.538, "c": 9.464}, "sites": [["Rb", "1a", 0, 0, 0], ["Rb", "4i", 0, 0.5, 0.2927], ["Pd", "1b", 0, 0, 0.5], ["O", "2g", 0, 0, 0.2815], ["I", "1c", 0.5, 0.5, 0]], "relaxed_in": "r²SCAN+rVV10", "starting_structure": "a calculated one from the Alexandria database"}, "values": {"refractive_index_at_long_wavelengths": 1.9, "electronic_permittivity": 3.59, "refractive_index_at_589_nm": 2.05, "refractive_index_at_589_nm_by_polarisation": {"across c": 2.14, "along c": 1.85}, "birefringence_at_long_wavelengths": 0.046, "birefringence_at_589_nm": 0.29, "abbe_number": null, "onset_of_direct_absorption_at_1_per_μm_eV": 1.66, "onset_above_band_gap_eV": 0.24, "onset_of_direct_absorption_at_10_per_μm_eV": 2.65, "direct_absorption_at_589_nm_per_μm": 0.3, "efficiency_of_an_ideal_solar_cell_0.5_μm_thick_by_direct_absorption_percent": 16.7}, "ground_state": {"method": "r²SCAN+rVV10", "program": "dft", "energy_above_hull_meV_per_atom": 42, "magnetic_order": "none"}, "notes_on_the_results": {"notes": ["Every transition is moved up by 0.97 eV, which makes the least direct gap 1.53 eV, as in HSE06. The band gap in HSE06 is 1.42 eV, and without phonons nothing is absorbed between the two.", "The transition across r²SCAN+rVV10's least direct gap, at X, is forbidden or nearly so: its Kane energy 2|p|²/m is under 0.01 eV. No transition at that point up to 3.0 eV higher has a mean Kane energy of 1 eV.", "The polarisations' onsets lie close together: their spread, from where one reaches 1 per μm to where all do, is 0.06 eV.", "Up to 9 eV, the mean ε₂, smoothed by 0.1 eV, has peaks of 0.42 at 1.8 eV, 4.5 at 2.8 eV, 2.0 at 4.3 eV and 3.0 at 8.0 eV.", "Light of 589 nm lies above the direct gap, so the index there is the real part of a complex one, which we haven't tested and which can change fast with the wavelength. The mean index rises by 0.4768 from 656 to 486 nm, for an Abbe number of 2.2, which doesn't count, since the crystal absorbs at or near those wavelengths.", "Sunlight (AM1.5G) offers 32.2 mA/cm² above the band gap of 1.42 eV, of which a film 500 nm thick on a mirror, with no reflection at its front, absorbs 16.4 by direct transitions. With only the radiative loss of a perfect absorber with that gap, a film's efficiency would be 16.7%. That is as uncertain as the absorption near the edge.", "The shift exceeds the gap that it corrects, so the strength of the absorption near the edge is uncertain. If p, d or f levels of I form a band edge, spin–orbit coupling mixes them, which can brighten a weak or forbidden transition, though not one that parity forbids.", "Spin–orbit coupling, which is left out, narrows the band gap by 0.06 eV, but hardly changes the least direct one.", "The remaining notes are on the crystal's structure and ground state.", "In r²SCAN+rVV10, a gap as narrow as this crystal's is often half the real one, or less."]}, "run_times": {"this_property": ["HSE06 single point with band energies (9 atoms, 75 k-points, bands at 5 k-points): 25 s on 16 vCPUs (Intel Xeon).", "r²SCAN+rVV10 single point with independent-particle optics (9 atoms, 128 k-points, 102 bands, k·p interpolation between the k-points): 71 s on 4 vCPUs (Intel Xeon).", "r²SCAN+rVV10 single point with independent-particle optics (9 atoms, 128 k-points, 1 k-point for the optics, 21 empty bands): 36 s on 4 vCPUs (Intel Xeon).", "Together these used 14 vCPU-minutes."]}}